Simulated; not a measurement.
{"formula": "Ba2Cu3O6", "space_group": "Fmmm", "property": "electric field gradients and quadrupole couplings", "method": {"name": "r²SCAN", "program": "dft", "known_error": "In our tests on 74 crystals, none a known magnet or with a U, 83 quadrupole couplings lay typically 10% from the measured ones, but small ones can be far off, and in four salts with nearly degenerate d orbitals Fe's Mössbauer splittings were mostly 1.6 to 3 times too large."}, "notes": ["The gradients are for atoms at rest. Vzz is the tensor's principal value of largest size. A coupling is the size of eQVzz/h, for the isotope's tabulated quadrupole moment Q (Stone, IAEA, INDC(NDS)-0833, 2021). A site's number counts its element's sites in the structure's order.", "The gradients are those of the magnetic state, whose order, uneven filling of the orbitals or slight distortion can give a site a gradient or an asymmetry that the structure's symmetry forbids. Where it makes a site's atoms differ, the largest is given. An NQR line leaves out the hyperfine field of that order, which would split it.", "The remaining notes are on the crystal's structure and ground state.", "Without a U, r²SCAN can turn an insulating oxide or halide with moments into a metal.", "r²SCAN can give a metal moments that are too large, or that the real one lacks, and can choose the wrong order."], "caution": "Some of these results are doubtful; see the notes after them.", "values": {"sites": {"Ba1": {"Vzz_1e21_V_per_m2": 2.01, "asymmetry": 0.81, "isotope": "137Ba", "quadrupole_coupling_size_MHz": 11.5, "highest_NQR_line_MHz": 6.33}, "Ba2": {"Vzz_1e21_V_per_m2": 7.27, "asymmetry": 0.97, "isotope": "137Ba", "quadrupole_coupling_size_MHz": 41.5, "highest_NQR_line_MHz": 23.8}, "Cu1": {"Vzz_1e21_V_per_m2": -8.4, "asymmetry": 0.14, "Vzz_axis": "along a", "isotope": "63Cu", "quadrupole_coupling_size_MHz": 44.7, "highest_NQR_line_MHz": 22.4}, "Cu2": {"Vzz_1e21_V_per_m2": -3.47, "asymmetry": 0.52, "Vzz_axis": "at 82° to its shortest bond (to O)", "isotope": "63Cu", "quadrupole_coupling_size_MHz": 18.5, "highest_NQR_line_MHz": 9.63}, "O1": {"Vzz_1e21_V_per_m2": -9.44, "asymmetry": 0.18, "isotope": "17O", "quadrupole_coupling_size_MHz": 5.85, "highest_NQR_line_MHz": 1.74}, "O2": {"Vzz_1e21_V_per_m2": -11.5, "asymmetry": 0.33, "isotope": "17O", "quadrupole_coupling_size_MHz": 7.13, "highest_NQR_line_MHz": 2.1}}}, "structure": {"cell": {"a": 8.234, "b": 11.226, "c": 14.542}, "sites": [["Ba", "8f", 0.25, 0.25, 0.25], ["Ba", "8h", 0, 0.2332, 0], ["Cu", "8g", 0.3056, 0, 0], ["Cu", "16n", 0.1519, 0, 0.1484], ["O", "16m", 0, 0.1157, 0.1844], ["O", "32p", 0.2149, 0.1124, 0.4099]], "relaxed_in": "r²SCAN", "starting_structure": "a calculated one from the Materials Project"}, "ground_state": {"method": "r²SCAN", "program": "dft", "energy_above_hull_meV_per_atom": 67, "magnetic_order": "ferromagnetic"}, "notes_on_the_results": {"notes": ["By Löwdin's projections, Cu1's d orbitals hold 9.18 electrons, and dxy + dx²−y² − (dxz + dyz)/2 − dz² is −0.64, with z along the axis of Vzz; Cu2's d orbitals hold 9.26 electrons, and dxy + dx²−y² − (dxz + dyz)/2 − dz² is −0.54, with z along the axis of Vzz. These counts move charge from anions to cations, so they compare only between sites with like neighbours, and to about 0.03 electron. A positive imbalance makes Vzz more positive, but uneven p orbitals, which aren't counted, often outweigh it.", "At Ba1, Ba2, O1 and O2, a coarser mesh of k-points may change the gradient by up to a quarter, or by 0.04 × 10²¹ V/m² where it is small.", "Where the asymmetry is near 1, Vzz's sign and axis say little.", "The remaining notes are on the crystal's structure and ground state.", "The crystal lies 67 meV per atom above another structure of this formula, one from the Materials Project in space group P2/m.", "The ground state's Fermi level lies about 0.2 eV above a gap of about 0.9 eV, with 2 electrons between them for every 22 atoms."]}, "run_times": {"this_property": ["r²SCAN single point with electric field gradients, 2 runs (22 atoms, spin-polarised): 63 s (288 k-points) and 1.9 min (576 k-points) on 16 vCPUs (AMD EPYC).", "r²SCAN single point (22 atoms, 288 k-points, spin-polarised): 82 s on 16 vCPUs (AMD EPYC).", "Together these used 68 vCPU-minutes."]}}